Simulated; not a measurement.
{"formula": "Lu3InN", "space_group": "Pm-3m", "property": "plasma frequency and Fermi velocity", "method": {"name": "r²SCAN", "program": "The DFT code and BoltzTraP2 26.3.1", "known_error": "In our tests on 28 metals, its plasma frequencies missed the measured ones by 13% in the median and were mostly too high, most of all in the magnets Fe and FeSn, at 1.7 and 2.6 times the measured."}, "notes": ["BoltzTraP2 interpolated the bands from 85 irreducible k-points. The sums over the Fermi surface are at 300 K, without spin–orbit coupling. The plasma frequency is Drude's, unscreened. All electrons are taken to have one mean free path λ, which isn't calculated. Correlations that make electrons heavier are left out."], "values": {"plasma_frequency_eV": 3.37, "rms_fermi_velocity_1e5_m_per_s": 4.87, "resistivity_times_mean_free_path_1e-16_ohm_m2": 21.2}, "structure": {"cell": {"a": 4.656}, "sites": [["Lu", "3c", 0, 0.5, 0.5], ["In", "1a", 0, 0, 0], ["N", "1b", 0.5, 0.5, 0.5]], "relaxed_in": "r²SCAN", "starting_structure": "a measured one from the Crystallography Open Database"}, "ground_state": {"method": "r²SCAN", "program": "dft", "energy_above_hull_meV_per_atom": 0, "magnetic_order": "none"}, "notes_on_the_results": {"notes": ["On their own k-mesh, these sums have 0.37 states per eV and atom at the Fermi level."]}, "run_times": {"this_property": ["r²SCAN single point with band energies, 3 runs (5 atoms, 500 k-points): from 10 s (bands at 40 k-points) to 17 s (bands at 320 k-points) on 4 vCPUs (AMD EPYC), summing to 37 s.", "BoltzTraP2, band interpolation and Boltzmann transport, 2 runs (5 atoms, 3 bands): 2 s (40 irreducible k-points) and 2 s (85 irreducible k-points) on 4 vCPUs (AMD EPYC).", "Together these used 2.7 vCPU-minutes."]}}